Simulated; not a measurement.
{"material": "amorphous Si₉₃Zr₇ oxynitride with 87% N", "nominal_atomic_percent": {"N": 50.66, "O": 7.57, "Si": 38.85, "Zr": 2.92}, "how_its_cells_were_made": "The learned potential PET-MAD-S 1.6 cooled 6 melts of about 101 atoms (starting temperature 3600 to 4000 K) at 79 to 87 K/ps, with its pressure corrected to DFT's, to 45% of their starting temperature, and then to 300 K in a few ps. VASP, in r²SCAN+rVV10 without spin, then relaxed each glass's atoms and volume at 0 K. Springs kept the hot anions from pairing. So fast a quench leaves more disorder than a real glass has, and the composition may really crystallise or unmix.", "cell": "Number 6 of 6. One cell's values scatter about the glass's.", "atoms_in_the_cell": {"N": 52, "O": 8, "Si": 40, "Zr": 3}, "structure": {"method": "A learned potential's quench, last relaxed in r²SCAN+rVV10 by our DFT code.", "cubic_cell_side_angstrom": 10.511, "positions_angstrom": {"N": [[10.32, 4.91, 7.12], [9.61, 9.12, 4.29], [0.37, 4.98, 9.88], [0.33, 2.54, 0.98], [6.34, 1.95, 7.53], [7.35, 4.16, 3.46], [4.35, 4.69, 3.63], [0.84, 8.11, 5.75], [3.14, 0.37, 10.35], [2.05, 4.23, 5.55], [1.72, 3.88, 3.01], [1.27, 7.26, 8.21], [7.51, 4.38, 6.51], [4.9, 9.43, 9.39], [10.06, 5.11, 2.04], [0.95, 10.23, 7.69], [0.0, 7.55, 0.54], [6.04, 6.86, 10.21], [2.99, 1.8, 2.03], [6.37, 8.13, 7.61], [3.14, 6.31, 6.32], [3.46, 8.83, 6.96], [0.81, 6.36, 4.13], [6.72, 8.68, 4.13], [3.92, 6.79, 8.95], [5.33, 0.74, 5.43], [3.49, 7.53, 4.01], [5.68, 9.22, 1.33], [3.62, 0.94, 7.55], [2.11, 6.16, 1.54], [4.99, 1.9, 10.04], [0.4, 2.27, 9.0], [5.4, 4.11, 1.1], [4.6, 3.64, 6.83], [1.48, 8.92, 2.91], [4.3, 10.15, 3.26], [6.38, 4.28, 9.13], [8.11, 6.27, 8.4], [1.9, 10.43, 5.23], [7.79, 1.99, 5.28], [8.61, 6.62, 3.72], [9.32, 8.65, 8.57], [7.64, 10.01, 6.18], [0.53, 2.17, 6.16], [6.0, 6.74, 2.5], [3.15, 8.43, 1.19], [5.46, 2.24, 3.25], [7.3, 0.32, 3.3], [3.12, 2.14, 4.63], [9.59, 4.13, 4.66], [2.74, 3.5, 10.44], [8.86, 7.11, 6.24]], "O": [[8.3, 5.53, 0.35], [8.99, 1.21, 7.81], [0.7, 1.47, 3.49], [8.01, 8.21, 0.7], [5.87, 6.46, 4.97], [2.25, 4.7, 8.16], [7.61, 2.43, 0.19], [9.65, 10.21, 0.26]], "Si": [[1.51, 7.81, 1.41], [7.0, 7.01, 3.89], [7.99, 3.62, 5.03], [7.2, 5.69, 9.66], [0.84, 5.56, 8.35], [3.97, 1.35, 3.35], [8.7, 5.54, 7.0], [0.79, 9.36, 4.44], [3.47, 1.99, 0.4], [9.36, 8.67, 10.38], [6.15, 3.09, 10.4], [9.85, 7.35, 4.79], [4.78, 1.84, 6.64], [5.3, 7.83, 8.94], [2.95, 3.8, 4.16], [0.33, 8.6, 7.64], [5.99, 9.76, 2.88], [2.52, 10.22, 6.88], [1.09, 5.4, 2.7], [9.92, 5.83, 0.52], [3.15, 4.65, 6.78], [0.16, 1.33, 7.64], [4.33, 0.55, 9.09], [2.13, 6.99, 5.09], [1.05, 3.36, 10.12], [4.73, 6.35, 3.74], [8.91, 5.0, 3.27], [5.72, 3.87, 2.77], [3.19, 8.85, 2.91], [4.13, 9.54, 0.41], [8.08, 7.84, 7.64], [0.36, 3.91, 5.83], [6.5, 1.42, 4.31], [8.07, 9.76, 4.52], [7.68, 1.11, 6.78], [6.26, 3.7, 7.52], [1.36, 2.39, 2.29], [1.52, 1.51, 4.91], [2.96, 7.35, 7.68], [6.49, 7.72, 1.08]], "Zr": [[3.71, 5.37, 0.21], [5.53, 9.14, 5.99], [9.4, 1.59, 10.38]]}}, "density": {"method": "The volume that VASP's r²SCAN+rVV10 gave after the learned potential's quench.", "known_error": "It was 4% from the measured density (root mean square) in 45 oxide glasses and dense films.", "g_per_cm3": 3.22}, "thermal_conductivity": {"method": "Calculated by the harmonic theory of Allen and Feldman, in r²SCAN+rVV10 without spin, by our plane-wave PAW DFT code. That relaxed the cell's atoms again at its volume, to 0.003 eV/Å, and found its force constants by perturbation theory, at 500 eV and Γ. They were interpolated to 4×4×4 wavevectors, with the long-ranged forces of the Born charges. A mode's diffusivity sums its couplings to the others by the heat flux, and we gave that sum's delta function a Gaussian's standard deviation of 1.8 meV, which is four spacings of the lower half of the modes. The modes have Bose–Einstein statistics, and the structure is frozen at every temperature. Anharmonicity, the long free paths of sound waves, any electrons' heat and a film's interfaces are left out.", "known_error": "It usually reads low, and it failed its check on films. For about 55 bulk oxide glasses at room temperature, it gave a median 0.8 of the measured value, and 0.65 to 1.1 for eight in ten. About a quarter of those were measured as diffusivities, which we multiplied by our own heat capacities. For 19 oxide and nitride films the median was 0.8 too, but that range was 0.5 to 1.6, and it predicted the changes between one laboratory's films no better than assuming none. In–Zn and In–Ga–Zn oxides read 0.45 to 0.75, and no oxide of Hf or Zr could be checked. Other temperatures are nearly unchecked, and the cold values can be much lower still, as Si₃N₄'s was at 100 K.", "cautions": ["Some of these results are doubtful; see the notes after them."], "at_300_k_w_per_m_k": 1.27, "along_x_y_and_z_at_300_k_w_per_m_k": [1.35, 1.28, 1.17], "by_temperature_w_per_m_k": {"100 K": 0.444, "150 K": 0.732, "200 K": 0.961, "250 K": 1.14, "300 K": 1.27, "400 K": 1.45, "500 K": 1.56, "600 K": 1.63}, "notes_on_the_results": {"cautions": ["In this cell, halving or doubling the Gaussian changes the value at 100 K by 13%."]}}, "dielectric_response": {"method": "Perturbation theory in r²SCAN+rVV10 by our DFT code, on a shifted 2×2×2 mesh, with the ions' part from the harmonic modes at Γ. One soft mode can dominate that part in a cell.", "known_error": "These weren't themselves checked against measurements. In 356 oxide cells both constants were a median 2% above those of a method in VASP, whose static constant erred by about 25% against measured oxides. That one was 1.6 to 1.8 times too high for five of nine films with much La or Zr, and only 0.4 to 0.6 of the four highest measured constants, those of Nb₂O₅, SrTa₂O₆, LaLuO₃ and a bismuth borate.", "electronic_dielectric_constant": 4.21, "static_dielectric_constant": 9.66, "mean_born_charges_e": {"N": -2.5, "O": -2.14, "Si": 3.32, "Zr": 4.66}}, "run_times": ["r²SCAN+rVV10 relaxation, perturbation theory with a field and Allen–Feldman sums in our DFT code (103 atoms): 350 s on 16 vCPUs (AMD EPYC)."]}